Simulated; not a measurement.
{"subject": "Diffusion of one Cu adatom on Cu(111) with a quarter monolayer of O", "series": ["Adatoms on Cu(111) with a quarter monolayer of O, in which the adatom changes", "Cu adatoms on Cu(111), with a quarter monolayer of an adsorbate, in which the adsorbate changes"], "substrate": "The cell has Cu₆₄O₄ and one adatom, in 10.07 × 10.07 Å at 60°, and is 22.9 Å high. It was cut from the fcc crystal (a = 3.561 Å in r²SCAN+rVV10), with close-packed rows along x, and its lowest 32 atoms are held. The added element's arrangement is a chosen model, p(2×2) and begun in the fcc hollows, and wasn't compared with others, such as mixed, clustered or misfitted ones. The clean slab was relaxed in each semilocal method, also from one random shake, which found nothing lower by over 0.02 eV. No other reconstruction was tried, whatever the real face does.", "method": {"r²SCAN+rVV10": "Plane-wave PAW in the DFT code, with a cutoff of 570 eV (the middle of a smooth one), 3 × 3 k-points centred on Γ, Gaussian smearing of 0.15 eV extrapolated to zero, and a dipole correction. Sites and saddles were run without spin, unless a test of each found a lower magnetic state. Each site and saddle is converged to 0.03 eV/Å on DFT's own forces, and each saddle's DFT curvature along its path is negative or nearly zero, unless a doubt says otherwise. Forces had an SCF tolerance of 1e-6 eV an atom, which is looser than the default. Each energy had the default, and the program's search for lower electronic states.", "PBEsol": "Converged in the same way at its own lattice constant (+0.1%), with a cutoff of 510 eV. Its points began at r²SCAN+rVV10's, and it had no search of its own for other sites or paths.", "RPBE": "Converged in the same way at its own lattice constant (+3.2%), with a cutoff of 510 eV. Its points began at r²SCAN+rVV10's, and it had no search of its own for other sites or paths.", "search": "The learned potential PET-MAD-S v1.6.0 and then PET-OMAD-S v1.0.0, corrected to this case's 18 r²SCAN+rVV10 points, proposed the structures. From 9 unlike places it found 4 sites and traced 17 paths between sites. Exchange with the surface's atoms isn't covered. Every energy here is DFT's, but which sites a saddle joins, and the stability of each point in other directions, rest on that corrected potential.", "left_out": "The energies have no zero-point or thermal part, and no spin–orbit coupling. The cell is neutral, and the surface has no defects but those named."}, "known_errors": ["No measurement on a strained, capped, alloyed or partly covered metal was compared. Against 87 measured barriers on flat faces, mostly of metals, r²SCAN+rVV10's median error is 26% (0.08 eV), more often too high than too low, which misses our mark of 20%. Between cases that share an adatom or a substrate and differ by over 0.1 eV, it has the right order in 169 of 186 pairs, with a mean error of 47% of the mean difference. The measurements have errors too, and those of different laboratories sometimes differ severalfold. On the 67 that all three have, the median errors are 25% in r²SCAN+rVV10, 26% in PBEsol and 19% in RPBE.", "Against 26 measured adsorption energies of metal atoms, nearly all on metals, r²SCAN+rVV10's median error is 26% (0.53 eV; always guessing the measured median gives 15%), and it binds too strongly in 21. That misses our mark of 10%.", "A harder search from other starts, begun on another potential, was made for 24 random cases of this sort. It changed none of 31 barriers by over 0.03 eV, and 2 more had a value in only one of the searches. Rearranged structures are only met by chance, and it met one over 0.1 eV below the usual search's lowest in 1 of those cases. In one its lowest site was 1.6 eV (20%) higher.", "In 15 random cases on flat metals, two more layers with a finer k-mesh and more vacuum changed barriers by a mean of 0.01 eV (2% of their mean size) and at most 0.03 eV, and adsorption energies by a mean of 0.04 eV (1% or less of their mean size) and at most 0.14 eV. In 1 case the larger cell gave no barrier. In one more the two cells' lowest sites were unlike structures, 2.8 eV apart.", "In 11 random cases on flat metals, a wider cell changed barriers by a mean of 0.01 eV (3% of their mean size) and at most 0.07 eV, and adsorption energies by a mean of 0.04 eV (1% of their mean size) and at most 0.11 eV. In one more the two cells' lowest sites were unlike structures, 1.1 eV apart."], "meanings": "An adsorption energy is from the clean slab and the free atom, and is negative where the atom binds. A barrier for hopping is the highest saddle on the lowest route that was found from the adatom's lowest site to a copy of it, less that site's energy. A structure counts as rearranged, and not as a site, if an atom of the slab has left its place, or if the adatom lies over 2 Å below where it would touch the slab from above (by covalent radii). The capping O isn't counted in that height, so a site may lie between the caps or under them. At a site the O may have moved to the next hollow, but not off the slab.", "energies_eV": {"barrier for hopping, in the easiest direction": {"r²SCAN+rVV10": 0.994, "PBEsol": 0.941, "RPBE": 0.787}, "adsorption energy": {"r²SCAN+rVV10": -3.684, "PBEsol": -3.517, "RPBE": -2.565}}, "agreement_between_methods": ["The barrier for hopping spans 0.207 eV among these 3 methods, or 23% of their mean size.", "The adsorption energy spans 1.119 eV among these 3 methods, or 34% of their mean size.", "They agree on the sign of each energy that more than one of them gives."], "rates_per_second": {"about": "At 25, 100, 250 and 400 °C, for crossing one copy of that saddle from the site that its barrier counts from, by transition-state theory with no tunnelling or recrossing. Every method takes r²SCAN+rVV10's prefactors, which treat the adatom alone, on a held slab, as a quantum harmonic oscillator. The prefactors haven't been checked against measurements, and an error of 0.1 eV in a barrier changes a rate 49-fold at 25 °C and 5.6-fold at 400 °C.", "hopping, in the easiest direction": {"prefactor": "9.1e12, 8.8e12, 8.6e12, 8.5e12 (from vibrations of 3.6, 5.9 and 8.8 THz at the site, and 3.5 and 6.4 THz across the saddle)", "r²SCAN+rVV10": "1.4e-4, 3.3e-1, 2.3e3, 3.1e5", "PBEsol": "1.1e-3, 1.7e0, 7.4e3, 7.7e5", "RPBE": "4.5e-1, 2.1e2, 2.3e5, 1.1e7", "fastest_over_slowest": "3.2e3, 6.2e2, 99, 35"}}, "routes_in_r²SCAN+rVV10": {"barrier for hopping, in the easiest direction": "Routes of this height span the whole plane. On the corrected potential one of them has 8 moves, of 0.2, 0.9, 0.1, 2.4, 0.1, 0.9, 0.2 and 1.2 Å, and advances by (2.5, 4.4) Å. A move of under 0.3 Å is the surface's own rearrangement, such as a dimer's flip."}, "sites_and_saddles_in_r²SCAN+rVV10": {"lowest site": {"nearest_neighbours_A": "1 O at 1.85, 1 O at 1.86, 1 Cu at 2.34, 1 Cu at 2.35, 1 Cu at 2.76, 1 Cu at 2.81", "height_over_the_clean_slab's_outermost_atom_A": 0.65, "most_displaced_atom_of_the_slab": "O, by 1.61 Å, with its neighbours 1 Cu at 1.85, 1 Cu at 1.96, 1 Cu at 2.00, 1 Cu at 2.02 Å", "adatom's_Bader_charge_e": 0.69, "adatom's_Hirshfeld_moment_muB": 0.0, "change_in_the_work_function_eV": -0.48, "atoms_around_the_adatom_A": "Cu 0.00 0.00 0.00; O -1.77 0.35 -0.43; O 1.77 -0.38 -0.45; Cu 0.64 -1.21 -1.90; Cu -0.69 1.14 -1.94; Cu 1.86 1.09 -1.71; Cu -1.93 -1.13 -1.71; Cu 3.14 -1.11 -1.67; Cu -3.18 1.04 -1.67; Cu 0.65 3.25 -1.75; Cu -0.66 -3.26 -1.75; Cu 0.60 0.35 -3.87; O -0.64 3.99 -0.65; Cu -1.97 3.26 -1.75"}, "saddle of the hop": {"energy_over_the_lowest_site_eV": 0.994, "place": "0.5 Å from the site atop an atom", "nearest_neighbours_A": "1 O at 1.95, 1 Cu at 2.25, 1 Cu at 2.60, 1 Cu at 2.62", "height_over_the_clean_slab's_outermost_atom_A": 0.77, "most_displaced_atom_of_the_slab": "Cu, by 0.32 Å", "adatom's_Bader_charge_e": 0.46, "adatom's_Hirshfeld_moment_muB": 0.0, "change_in_the_work_function_eV": -0.69, "adatom's_rough_share_of_the_motion_along_the_path": 0.95, "atoms_around_the_adatom_A": "Cu 0.00 0.00 0.00; O 1.59 0.95 -0.62; Cu 0.48 0.31 -2.17; Cu -0.75 -1.79 -1.73; Cu -1.95 0.29 -1.73; Cu 1.74 -1.86 -2.02; Cu -0.77 2.49 -2.02; Cu 3.00 0.29 -1.79; O -0.77 -3.37 -0.72; Cu 1.73 2.50 -1.79; O -3.32 1.07 -0.72; Cu -0.83 -0.45 -3.94"}}, "clean_surface": {"work_function_eV": {"r²SCAN+rVV10": 5.8, "PBEsol": 5.77, "RPBE": 5.54}, "top_layer's_d_band_centre_from_the_Fermi_level_eV": {"r²SCAN+rVV10": {"Cu": -2.84}}}, "free_atom": {"moment_muB": {"r²SCAN+rVV10": 1.0, "PBEsol": 1.0, "RPBE": 1.0}}, "run_times": ["r²SCAN+rVV10 relaxation of a bulk metal in the DFT code (1 atoms): 8 s on 8 vCPUs (AMD EPYC).", "r²SCAN+rVV10 relaxation of a clean slab (68 atoms): 460 s on 16 vCPUs (AMD EPYC).", "search for sites and paths on the learned potential PET-MAD-S v1.6.0 (69 atoms): 694 s on 8 vCPUs (Intel Xeon).", "r²SCAN+rVV10 single points that steer the search in the DFT code, 4 runs (69 atoms): 114 to 229 s each on 16 vCPUs (AMD EPYC).", "search for sites and paths on the learned potential PET-OMAD-S v1.0.0, corrected to the DFT points so far, 3 runs (69 atoms): 219 to 343 s each on 8 vCPUs (AMD EPYC).", "r²SCAN+rVV10 points that settle a minimum, and its search for lower states, in the DFT code (69 atoms): 563 s on 16 vCPUs (AMD EPYC).", "r²SCAN+rVV10 points that settle a saddle, and its search for lower states, in the DFT code, 2 runs (69 atoms): 553 to 738 s each on 16 vCPUs (AMD EPYC).", "r²SCAN+rVV10 single point of a clean slab, with the search for lower states, in the DFT code (68 atoms): 408 s on 16 vCPUs (AMD EPYC).", "r²SCAN+rVV10 states of a free atom in the DFT code (1 atoms): 40 s on 8 vCPUs (AMD EPYC).", "r²SCAN+rVV10 single points for the adatom's vibrations in the DFT code, 2 runs (69 atoms): 249 to 275 s each on 16 vCPUs (AMD EPYC).", "PBEsol relaxation of a bulk metal in the DFT code (1 atoms): 7 s on 8 vCPUs (AMD EPYC).", "PBEsol relaxation of a clean slab, 2 runs (68 atoms): 26 to 278 s each on 16 vCPUs (AMD EPYC).", "PBEsol single point of a clean slab, with the search for lower states, in the DFT code (68 atoms): 257 s on 16 vCPUs (AMD EPYC).", "PBEsol states of a free atom in the DFT code (1 atoms): 11 s on 8 vCPUs (AMD EPYC).", "PBEsol points that settle a minimum, and its search for lower states, in the DFT code (69 atoms): 330 s on 16 vCPUs (AMD EPYC).", "PBEsol points that settle a saddle, and its search for lower states, in the DFT code, 2 runs (69 atoms): 279 to 397 s each on 16 vCPUs (AMD EPYC).", "RPBE relaxation of a bulk metal in the DFT code (1 atoms): 6 s on 8 vCPUs (AMD EPYC).", "RPBE relaxation of a clean slab, 2 runs (68 atoms): 30 to 302 s each on 16 vCPUs (AMD EPYC).", "RPBE single point of a clean slab, with the search for lower states, in the DFT code (68 atoms): 376 s on 16 vCPUs (AMD EPYC).", "RPBE states of a free atom in the DFT code (1 atoms): 12 s on 8 vCPUs (AMD EPYC).", "RPBE points that settle a minimum, and its search for lower states, in the DFT code (69 atoms): 326 s on 16 vCPUs (AMD EPYC).", "RPBE points that settle a saddle, and its search for lower states, in the DFT code, 2 runs (69 atoms): 309 to 416 s each on 16 vCPUs (AMD EPYC)."]}